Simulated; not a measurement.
{"film": "amorphous In–Ga–Zn oxide (In:Ga:Zn = 10:1:1)", "defect": "none", "method": "Plane-wave PAW DFT in VASP 6.6.1, with the potentials In_d, Ga_d_GW, Zn, O and H, at 450 eV, in a periodic amorphous cell of about 72 metal atoms, made self-consistent at the one k-point (¼, ¼, ¼). Each run begins with a rough one in PBEsol, which in a charged cell gives a BRMIX warning, as it starts from neutral atoms. Every run is a single point at a structure that r²SCAN relaxed in our DFT code, in a cell that a learned potential had quenched. The O K edge is the absorption of X-rays by one O's 1s electron, in the dipole approximation, as the mean of three polarisations. The cell is made self-consistent, without spin, with a whole 1s electron or half of one taken from that O and from the cell, in the meta-GGA r²SCAN or LAK. With that density held, the empty levels are found at four special k-points. A line's energy is its level, plus the cost in total energy of the whole hole in the same functional, plus one constant for each method, which puts crystalline ZnO's highest peak at 537.6 eV, the median of seven published spectra, which span 1.1 eV. Lines are Gaussians, 1 eV wide at half height, and there are no vibrations or excitations of a second electron. Everything is for 528 to 548 eV. The edge is where the cross-section first reaches 0.25 Mb, the mean energy is weighted by it, and a peak is a maximum that stands out by 3% of the highest. An initial-state shift is the depth of r²SCAN's 1s level with no hole, less the mean in the perfect cell. The O were drawn at random. In, Ga and Zn count as bonded to O within 2.65, 2.35 and 2.5 Å, and to H within 2.45, 2.2 and 2.25, and H to O within 1.3.", "film's_making": "The film is modelled by 7 cubic, periodic and stoichiometric cells of 177 atoms, with no surface and no hydrogen of their own. A learned potential cooled each from a melt, at 30 K/ps from 1,900 to 700 K, at no pressure. Most compositions were cooled more slowly, but those like this one then tend to crystallise. 1 more of this film's cells was dropped for beginning to crystallise. r²SCAN relaxed the cells to zero pressure, though a cube keeps a shear stress of about 1 GPa, and aged them: it put a vacancy (neutral, and +2) or a proton at each O, or a hydride beside each metal atom, relaxed, undid that and relaxed again, and kept any form that was over 0.04 eV lower with no O–O or metal–metal bond. A wider search can still find lower ones. A sputtered or ALD film isn't made so, and its structure may differ.", "known_errors": "At three sites in r²SCAN with a whole hole, a 3×3×3 mesh in place of the four k-points changed the cross-section by 1% on average, and moved the edge and peaks by at most 0.1 eV, though a faint peak can come or go. No larger cell was tried, and no second code has repeated a spectrum.", "lab_check": "Six measured peaks of crystalline β-Ga₂O₃, In₂O₃ and Mg(OH)₂ were compared with our nearest ones. On the scale that we had fixed beforehand, from the highest peaks of ZnO and MgO, r²SCAN's with a whole hole were 1.0 eV off on average, or 30% of the peaks' spacing, which misses our bar of 15%. That matched different peaks of MgO, so after seeing the spectra we set the scale here on ZnO alone. On it the miss is 0.5 eV (15%) with a whole hole in either functional, which is no fresh test. Half a hole does as well on the oxides, but gives no separate first peak in the hydroxide. The heights weren't checked, and we found no measured spectrum of a film like these or of a defect.", "series": "O K edges: perfect cells of amorphous In–Ga–Zn oxide (In:Ga:Zn = 10:1:1)", "cell": {"name": "cell 6", "atoms": "In60 Ga6 Zn6 O105", "side_Å": 13.31, "film's_density_g/cm³": 6.57}, "atoms": [{"O": "atom 142", "neighbours_(and_how_many_O_each_metal_has)": "In at 2.15 Å (5 O), In at 2.23 Å (5 O), In at 2.29 Å (6 O), In at 2.33 Å (5 O)", "initial-state_shift_in_r²SCAN_eV": 0.34, "cross-section_in_Mb_at_every_0.5_eV_from_528_eV": {"r²SCAN, whole hole": "0.00 0.00 0.00 0.00 0.01 0.05 0.16 0.42 0.79 1.15 1.15 0.85 0.67 0.60 0.49 0.41 0.45 0.55 0.67 0.88 0.89 0.67 0.54 0.51 0.49 0.44 0.42 0.43 0.42 0.42 0.41 0.37 0.34 0.30 0.27 0.25 0.25 0.26 0.29 0.33 0.36"}, "peaks_in_eV_(and_Mb)": {"r²SCAN, whole hole": "532.7 (1.21), 537.7 (0.93)", "r²SCAN, half a hole": "532.7 (1.27), 537.6 (1.09)", "LAK, whole hole": "532.7 (1.17), 537.8 (0.89)"}, "edge_eV": {"r²SCAN, whole hole": 531.2, "r²SCAN, half a hole": 531.02, "LAK, whole hole": 531.15}, "mean_energy_eV": {"r²SCAN, whole hole": 537.92, "r²SCAN, half a hole": 537.96, "LAK, whole hole": 537.91}}, {"O": "atom 132", "neighbours_(and_how_many_O_each_metal_has)": "In at 2.07 Å (5 O), In at 2.12 Å (5 O), In at 2.18 Å (6 O), In at 2.22 Å (6 O)", "initial-state_shift_in_r²SCAN_eV": 0.06, "cross-section_in_Mb_at_every_0.5_eV_from_528_eV": {"r²SCAN, whole hole": "0.00 0.00 0.00 0.00 0.00 0.02 0.06 0.13 0.28 0.54 0.94 1.17 0.94 0.60 0.49 0.59 0.73 0.80 0.73 0.62 0.57 0.60 0.69 0.71 0.63 0.59 0.58 0.58 0.57 0.53 0.46 0.39 0.33 0.27 0.26 0.28 0.30 0.29 0.28 0.28 0.32"}, "peaks_in_eV_(and_Mb)": {"r²SCAN, whole hole": "533.5 (1.17), 536.5 (0.80), 539.3 (0.72)", "r²SCAN, half a hole": "533.5 (1.19), 536.3 (0.91), 539.0 (0.88), 541.7 (0.76)", "LAK, whole hole": "533.5 (1.09), 536.4 (0.78), 539.3 (0.68)"}, "edge_eV": {"r²SCAN, whole hole": 531.93, "r²SCAN, half a hole": 531.84, "LAK, whole hole": 531.91}, "mean_energy_eV": {"r²SCAN, whole hole": 538.47, "r²SCAN, half a hole": 538.64, "LAK, whole hole": 538.48}}, {"O": "atom 105", "neighbours_(and_how_many_O_each_metal_has)": "In at 2.13 Å (6 O), In at 2.16 Å (6 O), In at 2.28 Å (6 O), In at 2.30 Å (6 O)", "initial-state_shift_in_r²SCAN_eV": -0.21, "cross-section_in_Mb_at_every_0.5_eV_from_528_eV": {"r²SCAN, whole hole": "0.00 0.00 0.00 0.00 0.02 0.05 0.12 0.27 0.56 0.84 1.00 0.99 0.80 0.62 0.53 0.56 0.61 0.62 0.66 0.72 0.75 0.70 0.67 0.72 0.74 0.64 0.53 0.49 0.44 0.39 0.35 0.32 0.31 0.28 0.27 0.26 0.25 0.26 0.27 0.27 0.29"}, "peaks_in_eV_(and_Mb)": {"r²SCAN, whole hole": "533.2 (1.03), 537.9 (0.75), 539.8 (0.75)", "r²SCAN, half a hole": "533.3 (1.17), 537.8 (0.85), 539.7 (0.99)", "LAK, whole hole": "533.3 (1.00), 538.0 (0.69), 540.0 (0.72)"}, "edge_eV": {"r²SCAN, whole hole": 531.44, "r²SCAN, half a hole": 531.22, "LAK, whole hole": 531.43}, "mean_energy_eV": {"r²SCAN, whole hole": 538.09, "r²SCAN, half a hole": 538.23, "LAK, whole hole": 538.1}}, {"O": "atom 75", "neighbours_(and_how_many_O_each_metal_has)": "Ga at 1.91 Å (4 O), In at 2.11 Å (5 O), In at 2.26 Å (6 O), In at 2.30 Å (6 O)", "initial-state_shift_in_r²SCAN_eV": 0.34, "cross-section_in_Mb_at_every_0.5_eV_from_528_eV": {"r²SCAN, whole hole": "0.00 0.00 0.00 0.00 0.00 0.01 0.03 0.09 0.23 0.46 0.82 1.22 1.33 0.99 0.66 0.53 0.50 0.54 0.64 0.76 0.78 0.73 0.66 0.64 0.63 0.62 0.60 0.51 0.41 0.37 0.34 0.32 0.31 0.27 0.25 0.27 0.30 0.33 0.36 0.38 0.39"}, "peaks_in_eV_(and_Mb)": {"r²SCAN, whole hole": "533.8 (1.35), 537.8 (0.79)", "r²SCAN, half a hole": "534.0 (1.31), 537.7 (0.94)", "LAK, whole hole": "533.8 (1.31), 537.7 (0.74)"}, "edge_eV": {"r²SCAN, whole hole": 532.05, "r²SCAN, half a hole": 532.02, "LAK, whole hole": 531.96}, "mean_energy_eV": {"r²SCAN, whole hole": 538.41, "r²SCAN, half a hole": 538.61, "LAK, whole hole": 538.4}}, {"O": "atom 154", "neighbours_(and_how_many_O_each_metal_has)": "Ga at 1.87 Å (4 O), Ga at 1.88 Å (4 O), In at 2.07 Å (4 O)", "initial-state_shift_in_r²SCAN_eV": 0.9, "cross-section_in_Mb_at_every_0.5_eV_from_528_eV": {"r²SCAN, whole hole": "0.00 0.00 0.00 0.00 0.00 0.00 0.01 0.06 0.15 0.31 0.51 0.75 0.92 0.96 0.94 1.00 1.04 0.85 0.69 0.73 0.83 0.90 0.84 0.72 0.59 0.48 0.39 0.35 0.35 0.34 0.31 0.30 0.30 0.28 0.26 0.27 0.32 0.37 0.38 0.35 0.34"}, "peaks_in_eV_(and_Mb)": {"r²SCAN, whole hole": "535.8 (1.05), 538.5 (0.90), 546.9 (0.38)", "r²SCAN, half a hole": "535.8 (1.12), 538.5 (1.19), 546.4 (0.43)", "LAK, whole hole": "534.3 (0.95), 535.8 (1.00), 538.5 (0.85), 546.9 (0.36)"}, "edge_eV": {"r²SCAN, whole hole": 532.33, "r²SCAN, half a hole": 532.25, "LAK, whole hole": 532.3}, "mean_energy_eV": {"r²SCAN, whole hole": 538.52, "r²SCAN, half a hole": 538.85, "LAK, whole hole": 538.45}}, {"O": "atom 79", "neighbours_(and_how_many_O_each_metal_has)": "In at 2.11 Å (4 O), In at 2.16 Å (5 O), In at 2.30 Å (5 O), In at 2.42 Å (6 O)", "initial-state_shift_in_r²SCAN_eV": 0.62, "cross-section_in_Mb_at_every_0.5_eV_from_528_eV": {"r²SCAN, whole hole": "0.00 0.00 0.00 0.00 0.02 0.10 0.28 0.54 0.74 0.94 1.00 0.79 0.59 0.46 0.47 0.51 0.51 0.57 0.69 0.77 0.81 0.79 0.74 0.70 0.62 0.51 0.42 0.35 0.29 0.27 0.29 0.30 0.31 0.28 0.28 0.32 0.34 0.35 0.35 0.34 0.35"}, "peaks_in_eV_(and_Mb)": {"r²SCAN, whole hole": "532.8 (1.02), 538.1 (0.81)", "r²SCAN, half a hole": "532.6 (1.03), 538.2 (0.95)", "LAK, whole hole": "532.8 (1.00), 535.3 (0.50), 538.1 (0.76)"}, "edge_eV": {"r²SCAN, whole hole": 530.94, "r²SCAN, half a hole": 530.75, "LAK, whole hole": 530.82}, "mean_energy_eV": {"r²SCAN, whole hole": 538.03, "r²SCAN, half a hole": 538.04, "LAK, whole hole": 537.99}}, {"O": "atom 95", "neighbours_(and_how_many_O_each_metal_has)": "In at 2.11 Å (5 O), In at 2.17 Å (5 O), In at 2.17 Å (6 O), In at 2.18 Å (6 O)", "initial-state_shift_in_r²SCAN_eV": 0.23, "cross-section_in_Mb_at_every_0.5_eV_from_528_eV": {"r²SCAN, whole hole": "0.00 0.00 0.00 0.00 0.00 0.01 0.04 0.12 0.26 0.46 0.73 1.04 1.13 0.92 0.74 0.71 0.69 0.64 0.61 0.68 0.71 0.65 0.64 0.70 0.73 0.69 0.61 0.55 0.49 0.43 0.35 0.27 0.25 0.28 0.32 0.33 0.32 0.31 0.31 0.30 0.27"}, "peaks_in_eV_(and_Mb)": {"r²SCAN, whole hole": "533.9 (1.14), 537.8 (0.71), 539.9 (0.73), 545.4 (0.33)", "r²SCAN, half a hole": "533.9 (1.08), 537.6 (0.88), 540.0 (0.90), 545.0 (0.40)", "LAK, whole hole": "533.9 (1.11), 537.8 (0.67), 540.0 (0.69), 545.4 (0.33)"}, "edge_eV": {"r²SCAN, whole hole": 531.97, "r²SCAN, half a hole": 531.85, "LAK, whole hole": 531.96}, "mean_energy_eV": {"r²SCAN, whole hole": 538.43, "r²SCAN, half a hole": 538.63, "LAK, whole hole": 538.43}}, {"O": "atom 167", "neighbours_(and_how_many_O_each_metal_has)": "Zn at 2.02 Å (4 O), In at 2.05 Å (5 O), In at 2.12 Å (6 O)", "initial-state_shift_in_r²SCAN_eV": 0.02, "cross-section_in_Mb_at_every_0.5_eV_from_528_eV": {"r²SCAN, whole hole": "0.00 0.00 0.00 0.00 0.02 0.07 0.17 0.38 0.63 0.83 0.89 0.81 0.70 0.64 0.60 0.62 0.76 0.93 0.95 0.74 0.54 0.47 0.41 0.41 0.44 0.45 0.41 0.40 0.40 0.35 0.30 0.28 0.30 0.33 0.37 0.41 0.44 0.44 0.46 0.51 0.51"}, "peaks_in_eV_(and_Mb)": {"r²SCAN, whole hole": "532.9 (0.89), 536.8 (0.98), 540.3 (0.45)", "r²SCAN, half a hole": "532.9 (0.93), 536.8 (1.13)", "LAK, whole hole": "532.9 (0.89), 536.8 (0.92), 540.4 (0.42)"}, "edge_eV": {"r²SCAN, whole hole": 531.22, "r²SCAN, half a hole": 531.07, "LAK, whole hole": 531.16}, "mean_energy_eV": {"r²SCAN, whole hole": 538.4, "r²SCAN, half a hole": 538.43, "LAK, whole hole": 538.38}}], "mean_spectrum_of_those_atoms": {"cross-section_in_Mb_at_every_0.5_eV_from_528_eV": {"r²SCAN, whole hole": "0.00 0.00 0.00 0.00 0.01 0.04 0.11 0.25 0.46 0.69 0.88 0.95 0.89 0.73 0.62 0.61 0.66 0.69 0.71 0.74 0.74 0.69 0.65 0.64 0.61 0.55 0.50 0.46 0.42 0.39 0.35 0.32 0.31 0.29 0.28 0.30 0.31 0.33 0.34 0.34 0.35", "r²SCAN, half a hole": "0.00 0.00 0.00 0.01 0.03 0.07 0.17 0.31 0.49 0.70 0.88 0.98 0.93 0.80 0.72 0.72 0.74 0.77 0.83 0.88 0.88 0.84 0.83 0.82 0.78 0.71 0.65 0.60 0.55 0.49 0.43 0.39 0.35 0.34 0.34 0.35 0.36 0.36 0.37 0.38 0.40", "LAK, whole hole": "0.00 0.00 0.00 0.00 0.01 0.05 0.12 0.27 0.46 0.69 0.86 0.93 0.87 0.71 0.61 0.62 0.65 0.66 0.67 0.70 0.69 0.65 0.62 0.60 0.58 0.53 0.48 0.45 0.42 0.39 0.35 0.32 0.30 0.29 0.28 0.30 0.31 0.32 0.33 0.34 0.35"}, "peaks_in_eV_(and_Mb)": {"r²SCAN, whole hole": "533.5 (0.95), 537.7 (0.74)", "r²SCAN, half a hole": "533.5 (0.98), 537.7 (0.89)", "LAK, whole hole": "533.5 (0.93), 537.7 (0.70)"}, "edge_eV": {"r²SCAN, whole hole": 531.49, "r²SCAN, half a hole": 531.32, "LAK, whole hole": 531.45}, "mean_energy_eV": {"r²SCAN, whole hole": 538.28, "r²SCAN, half a hole": 538.42, "LAK, whole hole": 538.27}}, "run_times": ["r²SCAN ground state, with core levels and field gradients, in VASP (177 atoms): 793 s on 16 vCPUs (AMD EPYC).", "r²SCAN single point with a core hole, and its absorption at that density, in VASP, 8 runs (177 atoms): 1,653 to 3,417 s each on 16 vCPUs (AMD EPYC, Intel Xeon).", "r²SCAN single point with half a core hole, and its absorption at that density, in VASP, 8 runs (177 atoms): 1,740 to 3,753 s each on 16 vCPUs (AMD EPYC, Intel Xeon).", "LAK single point with a core hole, and its absorption at that density, in VASP, 8 runs (177 atoms): 2,236 to 3,364 s each on 16 vCPUs (AMD EPYC, Intel Xeon).", "LAK ground state, with core levels and field gradients, in VASP (177 atoms): 716 s on 16 vCPUs (Intel Xeon)."]}